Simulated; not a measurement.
{"formula": "La8GeP3Te4", "space_group": "R-3m", "property": "relaxed structure and formation energy", "method": {"name": "r²SCAN+rVV10", "program": "dft"}, "notes": ["A learned potential took the relaxation's first steps, and DFT finished it. No distortion of lower symmetry was looked for, except any that an order of spins or orbitals brings, so the crystal may be unstable against one.", "The values with spin–orbit coupling rest on a further run, with no atom moved. All the others leave it out.", "The hull is built from a list of measured and predicted phases of these elements, in the same method. Most of those were relaxed by a learned potential and then loosely by DFT, which in a few left the potential's cell as it was.", "The states at the Fermi level are averaged over about 0.1 eV.", "A label such as La1 counts that element's sites, in the structure's order.", "Our list of phases has no other structure of this formula, so none was compared."], "structure": {"cell": {"a": 8.786, "c": 22.233}, "sites": [["La", "6c", 0, 0, 0.2606], ["La", "18h", 0.1658, 0.8342, 0.593], ["Ge", "3a", 0, 0, 0], ["P", "9e", 0.5, 0, 0], ["Te", "3b", 0, 0, 0.5], ["Te", "9d", 0.5, 0, 0.5]], "relaxed_in": "r²SCAN+rVV10", "before_relaxation": {"source": "a calculated one from the Alexandria database", "space_group": "R-3m", "cell": {"a": 8.794, "c": 22.338}, "sites": [["La", "6c", 0, 0, 0.2611], ["La", "18h", 0.1653, 0.8347, 0.5932], ["Ge", "3a", 0, 0, 0], ["P", "9e", 0.5, 0, 0], ["Te", "3b", 0, 0, 0.5], ["Te", "9d", 0.5, 0, 0.5]]}}, "values": {"formation_energy_eV_per_atom": -1.813, "energy_above_hull_meV_per_atom": 0, "cohesive_energy_eV_per_atom": 5.47, "band_gap_eV": 0.0, "states_at_fermi_level_per_eV_per_atom": 0.42, "unenhanced_sommerfeld_coefficient_mJ_per_K2_per_mol_of_atoms": 0.99, "density_g_per_cm3": 5.99, "volume_Å3_per_atom": 30.97, "magnetic_order": "none", "formation_energy_with_spin_orbit_eV_per_atom": -1.811, "band_gap_with_spin_orbit_eV": 0.0, "states_at_fermi_level_with_spin_orbit_per_eV_per_atom": 0.42, "dimensions_of_bonding": 3, "is_polar": false, "nearest_neighbours_Å": {"La–P": 3.01, "La–Ge": 3.03, "La–Te": 3.26}, "neighbours": {"La1": "3 P at 3.01 Å and 3 Te at 3.29 Å [LaP₃Te₃ octahedron, angles 84 to 94°]", "La2": "2 P at 3.01 Å, 1 Ge at 3.03 Å and 3 Te (1 at 3.26 and 2 at 3.28 Å)", "Ge": "6 La at 3.03 Å [octahedron, angles 86 to 94°]", "P": "6 La at 3.01 Å", "Te1": "6 La at 3.26 Å", "Te2": "6 La (4 at 3.28 and 2 at 3.29 Å)"}, "lowest_mixture_of_other_formulas": [{"formula": "La2PTe", "space_group": "R-3m", "share_of_atoms": 0.5, "formation_energy_eV_per_atom": -1.913, "structure_is_from": "Alexandria"}, {"formula": "La4GePTe2", "space_group": "P2/m", "share_of_atoms": 0.5, "formation_energy_eV_per_atom": -1.713, "structure_is_from": "Alexandria"}], "energy_above_that_mixture_meV_per_atom": 0}, "notes_on_the_results": {"notes": ["Through its 3 P and 3 Te, La1 shares edges with 12 La, and corners with 6 La (La–P/Te–La 180°). Through its 2 P and 3 Te, La2 shares edges with 8 La, and corners with 9 La (La–P/Te–La 85 to 180°). That count leaves out Ge.", "The formation energy is relative to double hcp La, diamond Ge, black P (measured enthalpies usually start from red P or else from white P, which lies higher) and trigonal Te.", "The relaxed crystal is itself among the listed phases, one from Alexandria.", "No lower state came from starting with parallel spins."], "on_the_method": {"known_error": "On compounds with a large volume per atom in our tests, it missed measured formation enthalpies by 0.06 eV per atom and volumes by 1.7% on average. Its competing phases and elements may have used any of our builds. Put on one zero, their energies agreed within 0.13 meV per atom in nine of ten, but about one magnetic run in fifty ended in another state."}}, "run_times": {"relaxation_and_ground_state": ["The learned potential PET-MAD, first guess at the structure, which DFT may not use (16 atoms): 11 s on 4 vCPUs (AMD EPYC).", "r²SCAN+rVV10 single point, 2 runs (16 atoms): 17 s (4×4×4 k-mesh, light settings) and 26 s (25 k-points, spin-polarised) on 4 vCPUs (AMD EPYC).", "r²SCAN+rVV10 single point, 3 runs (16 atoms): from 10 s (4×4×4 k-mesh, spin-polarised, light settings) to 19 s (432 k-points) on 16 vCPUs (AMD EPYC), summing to 39 s.", "r²SCAN+rVV10 relaxation (16 atoms, 108 k-points, 5 steps): 16 s on 16 vCPUs (AMD EPYC).", "r²SCAN+rVV10 single point with band energies (16 atoms, 98 k-points, bands at 60 k-points): 23 s on 16 vCPUs (AMD EPYC).", "r²SCAN+rVV10 single point with density of states (16 atoms, 50 k-points, 400-point k-mesh for the density of states): 18 s on 16 vCPUs (AMD EPYC).", "r²SCAN+rVV10+SOC single point with density of states (16 atoms, 50 k-points, 400-point k-mesh for the density of states): 69 s on 16 vCPUs (AMD EPYC).", "Together these used 48 vCPU-minutes."]}}